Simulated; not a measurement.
{"material": "amorphous In₀.₇Ti₀.₃O₁.₂N₀.₃ on 4H-SiC", "family": "amorphous insulators on GaN and silicon carbide", "design": {"channel": "4H-SiC", "host": "In", "guest": "Ti", "share": 0.3, "nitrogen": 0.2}, "what": "one periodic stack of amorphous In₀.₇Ti₀.₃O₁.₂N₀.₃ and 4H-SiC(0001), with two interfaces", "formula": "In31Ti13C120H24N15O62Si120", "method": "Quenched from the melt with the learned potential PET-MAD, and partly relaxed in r²SCAN with the channel's inner planes held. The barriers use this stack's line-up, HSE06 edges for the channel, and dielectric-dependent PBE0 edges for the vibrating glass. The channel is two mirrored halves, whose backs are capped with hydrogen and face each other across a gap.", "check_against_measurements": {"summary": "Barriers for holes were compared with 18 photoemission values from three groups, mostly of simple oxides on GaN. A change of insulator within one group's values was 0.63 eV off, against 1.03 eV for predicting no change, but among the metal oxides alone it was hardly better than predicting no change. Barriers for electrons failed the same check (1.6 eV off, no better than no change), and oxynitrides, the interface's own dipole and the other properties are unchecked.", "properties": {"barrier for holes": {"bar": "missed, with an error in a change of 0.63 eV, where 0.5 was allowed and predicting no change gives 1.03", "least_change_taken_as_resolved": "0.65 eV"}}, "failed": {"barrier for electrons": "an error in a change of 1.63 eV, against a bar of 0.50 and 1.60 for predicting no change"}}, "known_limit": "Against 12 measured cases on GaN and SiC, ten of this method's conduction edges were within about 0.8 eV, as often high as low. MgO's was about 3 eV too low, and that of an oxide of Al and Ti 1.5 eV too high. So a change in the barrier for electrons between insulators was no better than predicting none.", "caveats": ["By our own rule, a cell is partly crystallised if its cations' strongest Bragg peak is over half a perfect crystal's. Glassy ones have 0.15 to 0.4 of it, and some lie between.", "The hybrid's gaps of these glasses can miss those of real films by about 2 eV either way. Silica's is 9.9 eV against a measured 8.9 (Afanas'ev and Stesmans, 2000), and MgO's barriers on GaN are 2.3 eV for holes and 0.1 for electrons, against a measured 1.2 and 2.8 (Supardan and colleagues, 2019)."], "quench_ps": 13.8, "partly_crystallised": false, "strongest_bragg_peak_of_the_cations": 0.207, "barriers_ev": {"electrons": -1.002, "holes": 0.614}, "r2scan_gap_at_one_k_point_ev": 0.024, "largest_force_left_ev_angstrom": 0.122, "structure_from_learned_potential": {"lattice_angstrom": [[9.228, 5.328, 0.0], [-9.228, 5.328, 0.0], [0.0, 0.0, 46.539]], "sites_fractional": [["Si", 0.9976, 0.5011, 0.5903], ["Si", 0.1676, 0.8375, 0.5897], ["Si", 0.9996, 0.0018, 0.588], ["Si", 0.1665, 0.3352, 0.5893], ["Si", 0.334, 0.6695, 0.5892], ["Si", 0.3333, 0.1698, 0.5894], ["Si", 0.5013, 0.5042, 0.5905], ["Si", 0.6679, 0.8355, 0.591], ["Si", 0.5041, 0.0054, 0.5881], ["Si", 0.6631, 0.3323, 0.5883], ["Si", 0.8345, 0.6655, 0.5921], ["Si", 0.8353, 0.1701, 0.5895], ["C", 0.1661, 0.668, 0.5759], ["C", 0.335, 0.0035, 0.5754], ["C", 0.1673, 0.1694, 0.5748], ["C", 0.3343, 0.5026, 0.5758], ["C", 0.5014, 0.835, 0.5756], ["C", 0.4978, 0.3365, 0.5754], ["C", 0.6687, 0.6689, 0.577], ["C", 0.8322, 0.0009, 0.5757], ["C", 0.6692, 0.1691, 0.5744], ["C", 0.8325, 0.5004, 0.5758], ["C", 0.9987, 0.8332, 0.5759], ["C", 0.001, 0.3366, 0.5756], ["Si", 0.1663, 0.6666, 0.5354], ["Si", 0.3335, 0.0006, 0.5351], ["Si", 0.1665, 0.1669, 0.5348], ["Si", 0.3335, 0.5003, 0.5353], ["Si", 0.5003, 0.8333, 0.5352], ["Si", 0.4992, 0.3341, 0.5351], ["Si", 0.6672, 0.6671, 0.536], ["Si", 0.833, 0.9998, 0.5352], ["Si", 0.6674, 0.1671, 0.5347], ["Si", 0.8335, 0.5004, 0.5355], ["Si", 0.9993, 0.833, 0.5354], ["Si", 0.0, 0.3341, 0.5353], ["C", 0.1667, 0.5, 0.5213], ["C", 0.3333, 0.8333, 0.5213], ["C", 0.1667, 1.0, 0.5213], ["C", 0.3333, 0.3333, 0.5213], ["C", 0.5, 0.6667, 0.5213], ["C", 0.5, 0.1667, 0.5213], ["C", 0.6667, 0.5, 0.5213], ["C", 0.8333, 0.8333, 0.5213], ["C", 0.6667, 1.0, 0.5213], ["C", 0.8333, 0.3333, 0.5213], ["C", 0.0, 0.6667, 0.5213], ["C", 0.0, 0.1667, 0.5213], ["Si", 0.1667, 0.5, 0.4806], ["Si", 0.3333, 0.8333, 0.4806], ["Si", 0.1667, 1.0, 0.4806], ["Si", 0.3333, 0.3333, 0.4806], ["Si", 0.5, 0.6667, 0.4806], ["Si", 0.5, 0.1667, 0.4806], ["Si", 0.6667, 0.5, 0.4806], ["Si", 0.8333, 0.8333, 0.4806], ["Si", 0.6667, 1.0, 0.4806], ["Si", 0.8333, 0.3333, 0.4806], ["Si", 0.0, 0.6667, 0.4806], ["Si", 0.0, 0.1667, 0.4806], ["C", 0.1667, 0.6667, 0.4671], ["C", 0.3333, 0.0, 0.4671], ["C", 0.1667, 0.1667, 0.4671], ["C", 0.3333, 0.5, 0.4671], ["C", 0.5, 0.8333, 0.4671], ["C", 0.5, 0.3333, 0.4671], ["C", 0.6667, 0.6667, 0.4671], ["C", 0.8333, 0.0, 0.4671], ["C", 0.6667, 0.1667, 0.4671], ["C", 0.8333, 0.5, 0.4671], ["C", 0.0, 0.8333, 0.4671], ["C", 0.0, 0.3333, 0.4671], ["Si", 0.1667, 0.6667, 0.4265], ["Si", 0.3333, 0.0, 0.4265], ["Si", 0.1667, 0.1667, 0.4265], ["Si", 0.3333, 0.5, 0.4265], ["Si", 0.5, 0.8333, 0.4265], ["Si", 0.5, 0.3333, 0.4265], ["Si", 0.6667, 0.6667, 0.4265], ["Si", 0.8333, 0.0, 0.4265], ["Si", 0.6667, 0.1667, 0.4265], ["Si", 0.8333, 0.5, 0.4265], ["Si", 0.0, 0.8333, 0.4265], ["Si", 0.0, 0.3333, 0.4265], ["C", 1.0, 0.5, 0.4131], ["C", 0.1667, 0.8333, 0.4131], ["C", 0.0, 0.0, 0.4131], ["C", 0.1667, 0.3333, 0.4131], ["C", 0.3333, 0.6667, 0.4131], ["C", 0.3333, 0.1667, 0.4131], ["C", 0.5, 0.5, 0.4131], ["C", 0.6667, 0.8333, 0.4131], ["C", 0.5, 1.0, 0.4131], ["C", 0.6667, 0.3333, 0.4131], ["C", 0.8333, 0.6667, 0.4131], ["C", 0.8333, 0.1667, 0.4131], ["Si", 1.0, 0.5, 0.3724], ["Si", 0.1667, 0.8333, 0.3724], ["Si", 0.0, 0.0, 0.3724], ["Si", 0.1667, 0.3333, 0.3724], ["Si", 0.3333, 0.6667, 0.3724], ["Si", 0.3333, 0.1667, 0.3724], ["Si", 0.5, 0.5, 0.3724], ["Si", 0.6667, 0.8333, 0.3724], ["Si", 0.5, 1.0, 0.3724], ["Si", 0.6667, 0.3333, 0.3724], ["Si", 0.8333, 0.6667, 0.3724], ["Si", 0.8333, 0.1667, 0.3724], ["C", 0.1667, 0.6667, 0.3589], ["C", 0.3333, 0.0, 0.3589], ["C", 0.1667, 0.1667, 0.3589], ["C", 0.3333, 0.5, 0.3589], ["C", 0.5, 0.8333, 0.3589], ["C", 0.5, 0.3333, 0.3589], ["C", 0.6667, 0.6667, 0.3589], ["C", 0.8333, 0.0, 0.3589], ["C", 0.6667, 0.1667, 0.3589], ["C", 0.8333, 0.5, 0.3589], ["C", 0.0, 0.8333, 0.3589], ["C", 0.0, 0.3333, 0.3589], ["H", 0.1667, 0.6667, 0.3359], ["H", 0.3333, 0.0, 0.3359], ["H", 0.1667, 0.1667, 0.3359], ["H", 0.3333, 0.5, 0.3359], ["H", 0.5, 0.8333, 0.3359], ["H", 0.5, 0.3333, 0.3359], ["H", 0.6667, 0.6667, 0.3359], ["H", 0.8333, 0.0, 0.3359], ["H", 0.6667, 0.1667, 0.3359], ["H", 0.8333, 0.5, 0.3359], ["H", 0.0, 0.8333, 0.3359], ["H", 0.0, 0.3333, 0.3359], ["Si", 0.9983, 0.5055, 0.9974], ["Si", 0.1663, 0.8336, 0.0011], ["Si", 0.9994, 0.9981, 0.9993], ["Si", 0.1641, 0.3318, 0.9986], ["Si", 0.3273, 0.6623, 0.9999], ["Si", 0.3266, 0.1627, 0.9994], ["Si", 0.4996, 0.5042, 0.9982], ["Si", 0.6672, 0.834, 0.9993], ["Si", 0.4983, 0.0028, 0.0002], ["Si", 0.6644, 0.3325, 0.9981], ["Si", 0.8284, 0.6671, 0.9992], ["Si", 0.8344, 0.1655, 0.9976], ["C", 0.1642, 0.6663, 0.014], ["C", 0.3317, 0.0003, 0.0147], ["C", 0.1634, 0.1657, 0.0137], ["C", 0.332, 0.4986, 0.0134], ["C", 0.4975, 0.8328, 0.0125], ["C", 0.497, 0.3332, 0.0119], ["C", 0.664, 0.667, 0.014], ["C", 0.8335, 0.0, 0.0133], ["C", 0.6683, 0.1683, 0.0129], ["C", 0.8301, 0.4999, 0.0126], ["C", 0.9978, 0.8316, 0.0136], ["C", 0.9985, 0.3365, 0.0119], ["Si", 0.1658, 0.666, 0.054], ["Si", 0.3335, 0.0003, 0.0543], ["Si", 0.166, 0.1666, 0.0537], ["Si", 0.3332, 0.4995, 0.0536], ["Si", 0.4997, 0.8335, 0.0534], ["Si", 0.4995, 0.3336, 0.053], ["Si", 0.6661, 0.6665, 0.0538], ["Si", 0.8337, 0.0003, 0.0535], ["Si", 0.6672, 0.167, 0.0533], ["Si", 0.8328, 0.4995, 0.0532], ["Si", 0.9994, 0.833, 0.0538], ["Si", 0.9995, 0.3341, 0.0528], ["C", 0.1667, 0.5, 0.0675], ["C", 0.3333, 0.8333, 0.0675], ["C", 0.1667, 1.0, 0.0675], ["C", 0.3333, 0.3333, 0.0675], ["C", 0.5, 0.6667, 0.0675], ["C", 0.5, 0.1667, 0.0675], ["C", 0.6667, 0.5, 0.0675], ["C", 0.8333, 0.8333, 0.0675], ["C", 0.6667, 1.0, 0.0675], ["C", 0.8333, 0.3333, 0.0675], ["C", 0.0, 0.6667, 0.0675], ["C", 0.0, 0.1667, 0.0675], ["Si", 0.1667, 0.5, 0.1082], ["Si", 0.3333, 0.8333, 0.1082], ["Si", 0.1667, 1.0, 0.1082], ["Si", 0.3333, 0.3333, 0.1082], ["Si", 0.5, 0.6667, 0.1082], ["Si", 0.5, 0.1667, 0.1082], ["Si", 0.6667, 0.5, 0.1082], ["Si", 0.8333, 0.8333, 0.1082], ["Si", 0.6667, 1.0, 0.1082], ["Si", 0.8333, 0.3333, 0.1082], ["Si", 0.0, 0.6667, 0.1082], ["Si", 0.0, 0.1667, 0.1082], ["C", 0.1667, 0.6667, 0.1218], ["C", 0.3333, 0.0, 0.1218], ["C", 0.1667, 0.1667, 0.1218], ["C", 0.3333, 0.5, 0.1218], ["C", 0.5, 0.8333, 0.1218], ["C", 0.5, 0.3333, 0.1218], ["C", 0.6667, 0.6667, 0.1218], ["C", 0.8333, 0.0, 0.1218], ["C", 0.6667, 0.1667, 0.1218], ["C", 0.8333, 0.5, 0.1218], ["C", 0.0, 0.8333, 0.1218], ["C", 0.0, 0.3333, 0.1218], ["Si", 0.1667, 0.6667, 0.1623], ["Si", 0.3333, 0.0, 0.1623], ["Si", 0.1667, 0.1667, 0.1623], ["Si", 0.3333, 0.5, 0.1623], ["Si", 0.5, 0.8333, 0.1623], ["Si", 0.5, 0.3333, 0.1623], ["Si", 0.6667, 0.6667, 0.1623], ["Si", 0.8333, 0.0, 0.1623], ["Si", 0.6667, 0.1667, 0.1623], ["Si", 0.8333, 0.5, 0.1623], ["Si", 0.0, 0.8333, 0.1623], ["Si", 0.0, 0.3333, 0.1623], ["C", 1.0, 0.5, 0.1757], ["C", 0.1667, 0.8333, 0.1757], ["C", 0.0, 0.0, 0.1757], ["C", 0.1667, 0.3333, 0.1757], ["C", 0.3333, 0.6667, 0.1757], ["C", 0.3333, 0.1667, 0.1757], ["C", 0.5, 0.5, 0.1757], ["C", 0.6667, 0.8333, 0.1757], ["C", 0.5, 1.0, 0.1757], ["C", 0.6667, 0.3333, 0.1757], ["C", 0.8333, 0.6667, 0.1757], ["C", 0.8333, 0.1667, 0.1757], ["Si", 1.0, 0.5, 0.2164], ["Si", 0.1667, 0.8333, 0.2164], ["Si", 0.0, 0.0, 0.2164], ["Si", 0.1667, 0.3333, 0.2164], ["Si", 0.3333, 0.6667, 0.2164], ["Si", 0.3333, 0.1667, 0.2164], ["Si", 0.5, 0.5, 0.2164], ["Si", 0.6667, 0.8333, 0.2164], ["Si", 0.5, 1.0, 0.2164], ["Si", 0.6667, 0.3333, 0.2164], ["Si", 0.8333, 0.6667, 0.2164], ["Si", 0.8333, 0.1667, 0.2164], ["C", 0.1667, 0.6667, 0.23], ["C", 0.3333, 0.0, 0.23], ["C", 0.1667, 0.1667, 0.23], ["C", 0.3333, 0.5, 0.23], ["C", 0.5, 0.8333, 0.23], ["C", 0.5, 0.3333, 0.23], ["C", 0.6667, 0.6667, 0.23], ["C", 0.8333, 0.0, 0.23], ["C", 0.6667, 0.1667, 0.23], ["C", 0.8333, 0.5, 0.23], ["C", 0.0, 0.8333, 0.23], ["C", 0.0, 0.3333, 0.23], ["H", 0.1667, 0.6667, 0.253], ["H", 0.3333, 0.0, 0.253], ["H", 0.1667, 0.1667, 0.253], ["H", 0.3333, 0.5, 0.253], ["H", 0.5, 0.8333, 0.253], ["H", 0.5, 0.3333, 0.253], ["H", 0.6667, 0.6667, 0.253], ["H", 0.8333, 0.0, 0.253], ["H", 0.6667, 0.1667, 0.253], ["H", 0.8333, 0.5, 0.253], ["H", 0.0, 0.8333, 0.253], ["H", 0.0, 0.3333, 0.253], ["In", 0.0597, 0.1358, 0.7627], ["Ti", 0.3678, 0.851, 0.8227], ["N", 0.6831, 0.1379, 0.8549], ["N", 0.5894, 0.4003, 0.6846], ["In", 0.9002, 0.5367, 0.8309], ["In", 0.7336, 0.8964, 0.7155], ["O", 0.1671, 0.6909, 0.6729], ["N", 0.4135, 0.0382, 0.8108], ["O", 0.4867, 0.6491, 0.913], ["In", 0.7661, 0.4307, 0.6548], ["N", 0.0124, 0.1718, 0.8053], ["In", 0.5393, 0.8766, 0.8966], ["O", 0.2346, 0.1888, 0.7333], ["N", 0.7405, 0.8784, 0.9075], ["O", 0.5806, 0.8943, 0.809], ["Ti", 0.8822, 0.2493, 0.7039], ["O", 0.3398, 0.4934, 0.6755], ["O", 0.3031, 0.6436, 0.9656], ["In", 0.1656, 0.499, 0.6497], ["O", 0.1798, 0.0089, 0.8564], ["In", 0.4141, 0.3368, 0.656], ["O", 0.259, 0.4881, 0.8435], ["O", 0.0076, 0.9915, 0.9645], ["O", 0.4535, 0.3025, 0.8596], ["O", 0.7217, 0.1664, 0.7846], ["N", 0.5098, 0.8593, 0.6748], ["O", 0.8339, 0.9207, 0.8368], ["O", 0.3355, 0.6715, 0.6246], ["O", 0.9366, 0.2164, 0.8984], ["In", 0.8171, 0.5065, 0.9371], ["O", 0.1672, 0.3321, 0.6242], ["O", 0.4601, 0.093, 0.7515], ["O", 0.9949, 0.5009, 0.6257], ["N", 0.9465, 0.6653, 0.7425], ["In", 0.4951, 0.0798, 0.9467], ["O", 0.1075, 0.7946, 0.915], ["N", 0.5942, 0.9278, 0.7414], ["O", 0.0747, 0.0401, 0.9127], ["O", 0.4025, 0.0548, 0.6892], ["Ti", 0.2049, 0.71, 0.9369], ["O", 0.1704, 0.5822, 0.7311], ["O", 0.9648, 0.3982, 0.8496], ["In", 0.1345, 0.6699, 0.7712], ["O", 0.169, 0.7342, 0.8242], ["O", 0.8048, 0.4031, 0.8995], ["In", 0.2741, 0.176, 0.8865], ["O", 0.016, 0.2547, 0.733], ["O", 0.7953, 0.7348, 0.7909], ["Ti", 0.543, 0.9855, 0.7736], ["O", 0.32, 0.1715, 0.6243], ["Ti", 0.0107, 0.7356, 0.6522], ["In", 0.5367, 0.6836, 0.6585], ["In", 0.3136, 0.4778, 0.937], ["O", 0.358, 0.2603, 0.7895], ["O", 0.9111, 0.9315, 0.7403], ["In", 0.1995, 0.0263, 0.7033], ["O", 0.1649, 0.3245, 0.9642], ["O", 0.3128, 0.1367, 0.9651], ["O", 0.6441, 0.4181, 0.7494], ["O", 0.1715, 0.5689, 0.912], ["In", 0.5604, 0.2219, 0.8367], ["N", 0.6111, 0.6573, 0.8469], ["O", 0.5034, 0.5245, 0.9632], ["In", 0.4383, 0.4944, 0.8671], ["O", 0.3483, 0.811, 0.7795], ["N", 0.8499, 0.6614, 0.6285], ["Ti", 0.0803, 0.6535, 0.7109], ["Ti", 0.1642, 0.981, 0.9374], ["O", 0.2092, 0.847, 0.723], ["O", 0.6331, 0.0957, 0.914], ["O", 0.8418, 0.1702, 0.6238], ["O", 0.3814, 0.8458, 0.8637], ["N", 0.9806, 0.4701, 0.7888], ["In", 0.3455, 0.8705, 0.6497], ["In", 0.4199, 0.8872, 0.7139], ["O", 0.8345, 0.1561, 0.9633], ["Ti", 0.6439, 0.7482, 0.8125], ["In", 0.047, 0.9998, 0.824], ["In", 0.1131, 0.409, 0.881], ["O", 0.6766, 0.7081, 0.6947], ["O", 0.6619, 0.3263, 0.963], ["In", 0.9005, 0.0621, 0.9318], ["O", 0.6387, 0.3165, 0.6221], ["N", 0.7002, 0.3999, 0.808], ["In", 0.0992, 0.3953, 0.8142], ["O", 0.0385, 0.3862, 0.6847], ["O", 0.8108, 0.6643, 0.9646], ["Ti", 0.7735, 0.2285, 0.89], ["O", 0.0358, 0.898, 0.6734], ["O", 0.3825, 0.849, 0.9273], ["N", 0.2761, 0.3667, 0.8971], ["O", 0.9421, 0.7125, 0.8564], ["In", 0.2017, 0.3435, 0.7069], ["O", 0.7328, 0.2366, 0.6777], ["O", 0.7843, 0.2987, 0.7322], ["In", 0.1616, 0.8144, 0.8709], ["In", 0.7375, 0.5707, 0.7144], ["Ti", 0.9379, 0.8091, 0.7646], ["In", 0.7952, 0.0938, 0.8244], ["In", 0.5708, 0.2373, 0.7134], ["O", 0.3367, 0.0689, 0.916], ["In", 0.5579, 0.4554, 0.7876], ["O", 0.2052, 0.1941, 0.6753], ["O", 0.5032, 0.5133, 0.6259], ["O", 0.6703, 0.8432, 0.626], ["Ti", 0.3275, 0.0874, 0.7804], ["Ti", 0.7878, 0.3555, 0.7726], ["O", 0.505, 0.6118, 0.7895], ["In", 0.0814, 0.0683, 0.6406], ["O", 0.0012, 0.5347, 0.9628], ["O", 0.7341, 0.6176, 0.9121], ["N", 0.1652, 0.8444, 0.6258], ["O", 0.5143, 0.0134, 0.6227], ["In", 0.6869, 0.0447, 0.653], ["O", 0.1744, 0.8393, 0.9662], ["O", 0.842, 0.071, 0.688], ["N", 0.1145, 0.9568, 0.7825], ["In", 0.793, 0.7682, 0.8747], ["O", 0.671, 0.8321, 0.9648], ["O", 0.9063, 0.5854, 0.6856], ["Ti", 0.6545, 0.702, 0.9345]]}, "structure_after_r2scan": {"lattice_angstrom": [[9.228, 5.328, 0.0], [-9.228, 5.328, 0.0], [0.0, 0.0, 46.539]], "sites_fractional": [["Si", 0.9993, 0.5023, 0.5905], ["Si", 0.1697, 0.8368, 0.5898], ["Si", 0.0018, 0.0016, 0.5872], ["Si", 0.1679, 0.3343, 0.5894], ["Si", 0.3352, 0.6673, 0.5892], ["Si", 0.3356, 0.1684, 0.5883], ["Si", 0.5016, 0.5021, 0.5901], ["Si", 0.6688, 0.8336, 0.5904], ["Si", 0.5052, 0.0039, 0.5889], ["Si", 0.6634, 0.3332, 0.5885], ["Si", 0.8362, 0.6687, 0.5908], ["Si", 0.8346, 0.1718, 0.5901], ["C", 0.1669, 0.6669, 0.5762], ["C", 0.3363, 0.0014, 0.5754], ["C", 0.1681, 0.1685, 0.5748], ["C", 0.3348, 0.501, 0.5757], ["C", 0.5021, 0.8338, 0.5759], ["C", 0.4989, 0.3357, 0.5751], ["C", 0.6682, 0.6674, 0.5764], ["C", 0.8339, 0.0017, 0.5763], ["C", 0.6687, 0.1688, 0.5749], ["C", 0.8331, 0.4994, 0.576], ["C", 0.0013, 0.8327, 0.5753], ["C", 0.0009, 0.3362, 0.576], ["Si", 0.1666, 0.6668, 0.5354], ["Si", 0.334, 0.0001, 0.535], ["Si", 0.1667, 0.1671, 0.5345], ["Si", 0.3338, 0.5003, 0.5352], ["Si", 0.5004, 0.8332, 0.5352], ["Si", 0.4999, 0.3341, 0.5348], ["Si", 0.667, 0.6668, 0.5355], ["Si", 0.8333, 0.0006, 0.5351], ["Si", 0.6672, 0.1674, 0.5349], ["Si", 0.8336, 0.5005, 0.5353], ["Si", 0.0001, 0.8336, 0.5349], ["Si", 0.0001, 0.3346, 0.5354], ["C", 0.1667, 0.5, 0.5213], ["C", 0.3333, 0.8333, 0.5213], ["C", 0.1667, 1.0, 0.5213], ["C", 0.3333, 0.3333, 0.5213], ["C", 0.5, 0.6667, 0.5213], ["C", 0.5, 0.1667, 0.5213], ["C", 0.6667, 0.5, 0.5213], ["C", 0.8333, 0.8333, 0.5213], ["C", 0.6667, 1.0, 0.5213], ["C", 0.8333, 0.3333, 0.5213], ["C", 0.0, 0.6667, 0.5213], ["C", 0.0, 0.1667, 0.5213], ["Si", 0.1667, 0.5, 0.4806], ["Si", 0.3333, 0.8333, 0.4806], ["Si", 0.1667, 1.0, 0.4806], ["Si", 0.3333, 0.3333, 0.4806], ["Si", 0.5, 0.6667, 0.4806], ["Si", 0.5, 0.1667, 0.4806], ["Si", 0.6667, 0.5, 0.4806], ["Si", 0.8333, 0.8333, 0.4806], ["Si", 0.6667, 1.0, 0.4806], ["Si", 0.8333, 0.3333, 0.4806], ["Si", 0.0, 0.6667, 0.4806], ["Si", 0.0, 0.1667, 0.4806], ["C", 0.1667, 0.6667, 0.4671], ["C", 0.3333, 0.0, 0.4671], ["C", 0.1667, 0.1667, 0.4671], ["C", 0.3333, 0.5, 0.4671], ["C", 0.5, 0.8333, 0.4671], ["C", 0.5, 0.3333, 0.4671], ["C", 0.6667, 0.6667, 0.4671], ["C", 0.8333, 0.0, 0.4671], ["C", 0.6667, 0.1667, 0.4671], ["C", 0.8333, 0.5, 0.4671], ["C", 0.0, 0.8333, 0.4671], ["C", 0.0, 0.3333, 0.4671], ["Si", 0.1667, 0.6667, 0.4265], ["Si", 0.3333, 0.0, 0.4265], ["Si", 0.1667, 0.1667, 0.4265], ["Si", 0.3333, 0.5, 0.4265], ["Si", 0.5, 0.8333, 0.4265], ["Si", 0.5, 0.3333, 0.4265], ["Si", 0.6667, 0.6667, 0.4265], ["Si", 0.8333, 0.0, 0.4265], ["Si", 0.6667, 0.1667, 0.4265], ["Si", 0.8333, 0.5, 0.4265], ["Si", 0.0, 0.8333, 0.4265], ["Si", 0.0, 0.3333, 0.4265], ["C", 1.0, 0.5, 0.4131], ["C", 0.1667, 0.8333, 0.4131], ["C", 0.0, 0.0, 0.4131], ["C", 0.1667, 0.3333, 0.4131], ["C", 0.3333, 0.6667, 0.4131], ["C", 0.3333, 0.1667, 0.4131], ["C", 0.5, 0.5, 0.4131], ["C", 0.6667, 0.8333, 0.4131], ["C", 0.5, 1.0, 0.4131], ["C", 0.6667, 0.3333, 0.4131], ["C", 0.8333, 0.6667, 0.4131], ["C", 0.8333, 0.1667, 0.4131], ["Si", 1.0, 0.5, 0.3724], ["Si", 0.1667, 0.8333, 0.3724], ["Si", 0.0, 0.0, 0.3724], ["Si", 0.1667, 0.3333, 0.3724], ["Si", 0.3333, 0.6667, 0.3724], ["Si", 0.3333, 0.1667, 0.3724], ["Si", 0.5, 0.5, 0.3724], ["Si", 0.6667, 0.8333, 0.3724], ["Si", 0.5, 1.0, 0.3724], ["Si", 0.6667, 0.3333, 0.3724], ["Si", 0.8333, 0.6667, 0.3724], ["Si", 0.8333, 0.1667, 0.3724], ["C", 0.1667, 0.6667, 0.3589], ["C", 0.3333, 0.0, 0.3589], ["C", 0.1667, 0.1667, 0.3589], ["C", 0.3333, 0.5, 0.3589], ["C", 0.5, 0.8333, 0.3589], ["C", 0.5, 0.3333, 0.3589], ["C", 0.6667, 0.6667, 0.3589], ["C", 0.8333, 0.0, 0.3589], ["C", 0.6667, 0.1667, 0.3589], ["C", 0.8333, 0.5, 0.3589], ["C", 0.0, 0.8333, 0.3589], ["C", 0.0, 0.3333, 0.3589], ["H", 0.1667, 0.6667, 0.3359], ["H", 0.3333, 0.0, 0.3359], ["H", 0.1667, 0.1667, 0.3359], ["H", 0.3333, 0.5, 0.3359], ["H", 0.5, 0.8333, 0.3359], ["H", 0.5, 0.3333, 0.3359], ["H", 0.6667, 0.6667, 0.3359], ["H", 0.8333, 0.0, 0.3359], ["H", 0.6667, 0.1667, 0.3359], ["H", 0.8333, 0.5, 0.3359], ["H", 0.0, 0.8333, 0.3359], ["H", 0.0, 0.3333, 0.3359], ["Si", 0.9986, 0.5032, 0.9972], ["Si", 0.1641, 0.8299, 0.0016], ["Si", 0.0018, 0.9973, 0.9997], ["Si", 0.165, 0.3297, 0.9986], ["Si", 0.3248, 0.6583, 0.9995], ["Si", 0.3321, 0.1637, 0.9999], ["Si", 0.5011, 0.5026, 0.999], ["Si", 0.67, 0.8329, 0.0001], ["Si", 0.4982, 0.9962, 0.0076], ["Si", 0.6635, 0.3317, 0.9983], ["Si", 0.829, 0.6664, 0.9996], ["Si", 0.8356, 0.163, 0.9977], ["C", 0.164, 0.6641, 0.0138], ["C", 0.3322, 0.9979, 0.0147], ["C", 0.1668, 0.1647, 0.0134], ["C", 0.3321, 0.4974, 0.0131], ["C", 0.4972, 0.8281, 0.0125], ["C", 0.4989, 0.3325, 0.0123], ["C", 0.665, 0.6661, 0.0142], ["C", 0.8352, 0.9995, 0.0133], ["C", 0.6669, 0.1655, 0.0122], ["C", 0.8302, 0.4976, 0.0121], ["C", 0.9983, 0.8304, 0.0138], ["C", 0.9986, 0.3342, 0.0115], ["Si", 0.1652, 0.6649, 0.054], ["Si", 0.3327, 0.9997, 0.0553], ["Si", 0.1667, 0.1668, 0.0537], ["Si", 0.3327, 0.4991, 0.0536], ["Si", 0.4992, 0.8314, 0.0546], ["Si", 0.4998, 0.334, 0.0534], ["Si", 0.6667, 0.6665, 0.0541], ["Si", 0.8347, 0.0002, 0.0537], ["Si", 0.6675, 0.1673, 0.0543], ["Si", 0.8327, 0.4996, 0.0532], ["Si", 0.9989, 0.8323, 0.054], ["Si", 1.0, 0.3337, 0.0528], ["C", 0.1667, 0.5, 0.0675], ["C", 0.3333, 0.8333, 0.0675], ["C", 0.1667, 1.0, 0.0675], ["C", 0.3333, 0.3333, 0.0675], ["C", 0.5, 0.6667, 0.0675], ["C", 0.5, 0.1667, 0.0675], ["C", 0.6667, 0.5, 0.0675], ["C", 0.8333, 0.8333, 0.0675], ["C", 0.6667, 1.0, 0.0675], ["C", 0.8333, 0.3333, 0.0675], ["C", 0.0, 0.6667, 0.0675], ["C", 0.0, 0.1667, 0.0675], ["Si", 0.1667, 0.5, 0.1082], ["Si", 0.3333, 0.8333, 0.1082], ["Si", 0.1667, 1.0, 0.1082], ["Si", 0.3333, 0.3333, 0.1082], ["Si", 0.5, 0.6667, 0.1082], ["Si", 0.5, 0.1667, 0.1082], ["Si", 0.6667, 0.5, 0.1082], ["Si", 0.8333, 0.8333, 0.1082], ["Si", 0.6667, 1.0, 0.1082], ["Si", 0.8333, 0.3333, 0.1082], ["Si", 0.0, 0.6667, 0.1082], ["Si", 0.0, 0.1667, 0.1082], ["C", 0.1667, 0.6667, 0.1218], ["C", 0.3333, 0.0, 0.1218], ["C", 0.1667, 0.1667, 0.1218], ["C", 0.3333, 0.5, 0.1218], ["C", 0.5, 0.8333, 0.1218], ["C", 0.5, 0.3333, 0.1218], ["C", 0.6667, 0.6667, 0.1218], ["C", 0.8333, 0.0, 0.1218], ["C", 0.6667, 0.1667, 0.1218], ["C", 0.8333, 0.5, 0.1218], ["C", 0.0, 0.8333, 0.1218], ["C", 0.0, 0.3333, 0.1218], ["Si", 0.1667, 0.6667, 0.1623], ["Si", 0.3333, 0.0, 0.1623], ["Si", 0.1667, 0.1667, 0.1623], ["Si", 0.3333, 0.5, 0.1623], ["Si", 0.5, 0.8333, 0.1623], ["Si", 0.5, 0.3333, 0.1623], ["Si", 0.6667, 0.6667, 0.1623], ["Si", 0.8333, 0.0, 0.1623], ["Si", 0.6667, 0.1667, 0.1623], ["Si", 0.8333, 0.5, 0.1623], ["Si", 0.0, 0.8333, 0.1623], ["Si", 0.0, 0.3333, 0.1623], ["C", 1.0, 0.5, 0.1757], ["C", 0.1667, 0.8333, 0.1757], ["C", 0.0, 0.0, 0.1757], ["C", 0.1667, 0.3333, 0.1757], ["C", 0.3333, 0.6667, 0.1757], ["C", 0.3333, 0.1667, 0.1757], ["C", 0.5, 0.5, 0.1757], ["C", 0.6667, 0.8333, 0.1757], ["C", 0.5, 1.0, 0.1757], ["C", 0.6667, 0.3333, 0.1757], ["C", 0.8333, 0.6667, 0.1757], ["C", 0.8333, 0.1667, 0.1757], ["Si", 1.0, 0.5, 0.2164], ["Si", 0.1667, 0.8333, 0.2164], ["Si", 0.0, 0.0, 0.2164], ["Si", 0.1667, 0.3333, 0.2164], ["Si", 0.3333, 0.6667, 0.2164], ["Si", 0.3333, 0.1667, 0.2164], ["Si", 0.5, 0.5, 0.2164], ["Si", 0.6667, 0.8333, 0.2164], ["Si", 0.5, 1.0, 0.2164], ["Si", 0.6667, 0.3333, 0.2164], ["Si", 0.8333, 0.6667, 0.2164], ["Si", 0.8333, 0.1667, 0.2164], ["C", 0.1667, 0.6667, 0.23], ["C", 0.3333, 0.0, 0.23], ["C", 0.1667, 0.1667, 0.23], ["C", 0.3333, 0.5, 0.23], ["C", 0.5, 0.8333, 0.23], ["C", 0.5, 0.3333, 0.23], ["C", 0.6667, 0.6667, 0.23], ["C", 0.8333, 0.0, 0.23], ["C", 0.6667, 0.1667, 0.23], ["C", 0.8333, 0.5, 0.23], ["C", 0.0, 0.8333, 0.23], ["C", 0.0, 0.3333, 0.23], ["H", 0.1667, 0.6667, 0.253], ["H", 0.3333, 0.0, 0.253], ["H", 0.1667, 0.1667, 0.253], ["H", 0.3333, 0.5, 0.253], ["H", 0.5, 0.8333, 0.253], ["H", 0.5, 0.3333, 0.253], ["H", 0.6667, 0.6667, 0.253], ["H", 0.8333, 0.0, 0.253], ["H", 0.6667, 0.1667, 0.253], ["H", 0.8333, 0.5, 0.253], ["H", 0.0, 0.8333, 0.253], ["H", 0.0, 0.3333, 0.253], ["In", 0.0666, 0.1187, 0.7631], ["Ti", 0.3694, 0.831, 0.8249], ["N", 0.7027, 0.1478, 0.8526], ["N", 0.5954, 0.3652, 0.6845], ["In", 0.8925, 0.5246, 0.83], ["In", 0.7306, 0.8691, 0.7148], ["O", 0.1796, 0.6742, 0.6735], ["N", 0.4112, 0.0162, 0.8115], ["O", 0.4857, 0.66, 0.9172], ["In", 0.7719, 0.3689, 0.6563], ["N", 0.0167, 0.1551, 0.8056], ["In", 0.5434, 0.8771, 0.8998], ["O", 0.233, 0.1559, 0.7334], ["N", 0.7475, 0.8801, 0.908], ["O", 0.5854, 0.8758, 0.8091], ["Ti", 0.8892, 0.2212, 0.7049], ["O", 0.3416, 0.4657, 0.6755], ["O", 0.3007, 0.642, 0.9646], ["In", 0.1721, 0.4879, 0.6503], ["O", 0.1665, 0.9845, 0.8579], ["In", 0.4286, 0.3205, 0.655], ["O", 0.2569, 0.4828, 0.8423], ["O", 0.013, 0.9944, 0.9647], ["O", 0.4385, 0.2853, 0.857], ["O", 0.7191, 0.1448, 0.784], ["N", 0.5161, 0.8338, 0.6749], ["O", 0.8362, 0.9038, 0.8362], ["O", 0.3351, 0.6651, 0.6246], ["O", 0.9538, 0.238, 0.9012], ["In", 0.827, 0.5173, 0.9371], ["O", 0.1669, 0.3277, 0.6239], ["O", 0.4581, 0.0641, 0.7521], ["O", 0.9962, 0.5066, 0.6266], ["N", 0.9384, 0.6472, 0.7395], ["In", 0.5094, 0.1329, 0.9383], ["O", 0.1108, 0.8113, 0.9172], ["N", 0.5895, 0.8965, 0.7417], ["O", 0.0748, 0.049, 0.9132], ["O", 0.4002, 0.0182, 0.6896], ["Ti", 0.2219, 0.7308, 0.9381], ["O", 0.1534, 0.5505, 0.7303], ["O", 0.9587, 0.3883, 0.8522], ["In", 0.1339, 0.6522, 0.769], ["O", 0.1748, 0.7179, 0.8299], ["O", 0.803, 0.4065, 0.9], ["In", 0.2523, 0.1691, 0.8831], ["O", 0.0278, 0.2377, 0.7327], ["O", 0.7965, 0.7074, 0.7922], ["Ti", 0.5396, 0.9572, 0.7733], ["O", 0.3253, 0.1632, 0.6232], ["Ti", 0.0013, 0.7011, 0.6505], ["In", 0.5392, 0.6618, 0.6582], ["In", 0.3275, 0.4668, 0.9378], ["O", 0.3492, 0.2301, 0.789], ["O", 0.8997, 0.9139, 0.7435], ["In", 0.2017, 0.993, 0.7048], ["O", 0.1664, 0.322, 0.964], ["O", 0.3329, 0.1374, 0.9653], ["O", 0.6435, 0.3872, 0.7498], ["O", 0.1818, 0.6261, 0.9039], ["In", 0.5514, 0.2033, 0.8359], ["N", 0.6143, 0.649, 0.8479], ["O", 0.5084, 0.5175, 0.964], ["In", 0.4354, 0.481, 0.8636], ["O", 0.3445, 0.784, 0.7819], ["N", 0.8559, 0.6731, 0.6271], ["Ti", 0.0755, 0.6317, 0.7097], ["Ti", 0.1639, 0.9874, 0.9374], ["O", 0.2126, 0.8171, 0.7262], ["O", 0.645, 0.1068, 0.9106], ["O", 0.8335, 0.1781, 0.6248], ["O", 0.4062, 0.8522, 0.865], ["N", 0.9775, 0.4617, 0.79], ["In", 0.3514, 0.8593, 0.6501], ["In", 0.4158, 0.8471, 0.7132], ["O", 0.8271, 0.1528, 0.9634], ["Ti", 0.6452, 0.7266, 0.8121], ["In", 0.0474, 0.9752, 0.8231], ["In", 0.1301, 0.4329, 0.8817], ["O", 0.6744, 0.6793, 0.6947], ["O", 0.6606, 0.3224, 0.9625], ["In", 0.9023, 0.0681, 0.9321], ["O", 0.6403, 0.3277, 0.6228], ["N", 0.6947, 0.3787, 0.808], ["In", 0.0893, 0.377, 0.8145], ["O", 0.031, 0.3524, 0.6824], ["O", 0.8132, 0.667, 0.9648], ["Ti", 0.7975, 0.247, 0.8879], ["O", 0.0371, 0.8545, 0.6765], ["O", 0.4018, 0.8865, 0.9335], ["N", 0.2823, 0.3732, 0.8965], ["O", 0.9354, 0.6925, 0.8581], ["In", 0.201, 0.3037, 0.7039], ["O", 0.72, 0.1855, 0.6809], ["O", 0.7926, 0.2791, 0.7324], ["In", 0.1551, 0.788, 0.873], ["In", 0.7379, 0.5399, 0.7125], ["Ti", 0.931, 0.7852, 0.7641], ["In", 0.7939, 0.0708, 0.8223], ["In", 0.57, 0.2031, 0.7141], ["O", 0.3337, 0.0874, 0.9137], ["In", 0.5495, 0.4257, 0.7862], ["O", 0.2167, 0.1591, 0.6746], ["O", 0.5028, 0.5036, 0.6257], ["O", 0.6749, 0.8341, 0.6256], ["Ti", 0.3243, 0.0581, 0.7803], ["Ti", 0.7846, 0.334, 0.7721], ["O", 0.5031, 0.5861, 0.7906], ["In", 0.1006, 0.0162, 0.6405], ["O", 0.004, 0.534, 0.9622], ["O", 0.7279, 0.6125, 0.9126], ["N", 0.1692, 0.8438, 0.6267], ["O", 0.5184, 0.0079, 0.6238], ["In", 0.6954, 0.0141, 0.6525], ["O", 0.1744, 0.8407, 0.9668], ["O", 0.8535, 0.0445, 0.6884], ["N", 0.1116, 0.9235, 0.7824], ["In", 0.7959, 0.7634, 0.8752], ["O", 0.6714, 0.8323, 0.9656], ["O", 0.9064, 0.5498, 0.6824], ["Ti", 0.6605, 0.7088, 0.9351]]}, "definitions": "The barrier for holes is the channel's valence edge less the insulator's, and that for electrons is the insulator's conduction edge less the channel's. By our own rule, the glass's valence edge passes over one filled level for every 20 anions, which in oxides usually puts it 0.2 to 0.7 eV under the highest, and with nitrogen can put it further. Its conduction edge passes over up to as many empty levels that are spread over fewer than ten atoms.", "run_times": ["r²SCAN and HSE06 on the channel's crystal (8 atoms): 8 s on 16 vCPUs (Intel Xeon).", "melt, quench and vibrations of the glass with PET-MAD, 6 runs (115 atoms): 1,925 to 2,757 s each on 4 vCPUs (AMD EPYC).", "r²SCAN relaxation of the glass in the DFT code, 6 runs (115 atoms): 213 to 1,446 s each on 16 vCPUs (AMD EPYC, Intel Xeon).", "levels of the glass in the DFT code, once with HSE06 and twice with dielectric-dependent PBE0, 6 runs (115 atoms): 606 to 698 s each on 16 vCPUs (Intel Xeon).", "melt and quench of the insulator on the channel with PET-MAD, 10 runs (289 atoms): 1,026 to 1,670 s each on 16 vCPUs (AMD EPYC).", "r²SCAN relaxation of the stack in the DFT code, 10 runs (385 atoms): 183 to 793 s each on 16 vCPUs (AMD EPYC, Intel Xeon)."]}